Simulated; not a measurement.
{"formula": "ScMg2Co", "space_group": "P4mm", "property": "optical response and colour of a metal", "method": {"name": "r²SCAN", "program": "dft", "known_error": "In our tests on 21 metals, its reflectance near 633 nm missed the measured one by 4 percentage points in the median, but by 19 to 28 in copper, TiN and AuAl₂, and in an earlier test by 38 in VN."}, "notes": ["The spectrum is that of independent particles, without local fields or spin–orbit coupling. The free electrons' damping isn't calculated, but taken as 0.1 eV. The transitions between bands are smeared by 0.1 eV, and their lifetimes, which would smooth peaks and dips, are left out.", "A reflectance is a flat surface's at normal incidence, and the colour is that of its mirror reflection in daylight. They and ε are means over polarisations. The film is free-standing and has that mean ε, and the sunlight is AM1.5G. The sphere is far smaller than the wavelength, and a value for a range is a mean over photon energy. The dip is the lowest clear local minimum from 390 to 750 nm, and its place is only rough.", "These are the figures of the magnetic order that is given, and can change much with that order. The plasma energy and colour can be far off if the moments are false.", "The lowest plasmon is taken as the first energy at which ε₁ rises through zero with an ε₂ under 2, or under 5 if that zero is sharp. The strongest peak of energy loss can lie far higher. Over 8 eV ε₁ often grazes zero, so the plasmon can be many eV wide, and another zero could have counted. Its energy hasn't been tested against measurement.", "The remaining notes are on the crystal's structure and ground state.", "r²SCAN puts the magnetic metals Cr, Fe and Co too low in energy beside many of their compounds, so one that has been made can seem unstable, most of all where that element is among its competing phases.", "r²SCAN can give a metal moments that are too large, or that the real one lacks, and can choose the wrong order."], "structure": {"cell": {"a": 3.164, "c": 7.632}, "sites": [["Sc", "1a", 0, 0, 0], ["Mg", "1a", 0, 0, 0.3884], ["Mg", "1b", 0.5, 0.5, 0.6817], ["Co", "1b", 0.5, 0.5, 0.1855]], "relaxed_in": "r²SCAN", "starting_structure": "a calculated one from the Alexandria database"}, "values": {"unscreened_plasma_energy_of_free_electrons_eV": 4.24, "least_unscreened_plasma_energy_over_polarisations_eV": 3.91, "polarisation_of_plasmon_and_onset": "across c", "lowest_plasmon_eV": 12.54, "interband_onset_eV": null, "reflectance_percent": {"450 nm": 54, "550 nm": 52, "633 nm": 50, "650 nm": 51}, "permittivity_at_633_nm": {"ε1": -0.79, "ε2": 16}, "dip_in_reflectance": {"wavelength_nm": 630, "reflectance_percent": 50}, "interband_ε2": {"0.5 eV": 51, "0.75 eV": 46, "1 eV": 37, "1.25 eV": 26, "1.5 eV": 20, "2 eV": 16, "3 eV": 13, "5 eV": 4.8}, "plasmonic_quality_−ε1/ε2_at_633_nm": 0.05, "colour_CIELAB": {"L*": 78, "a*": 0, "b*": -2, "C*": 3}, "sunlight_absorbed_by_an_opaque_piece_percent": 39, "daylight_through_a_10_nm_film_percent": 26, "width_of_hyperbolic_range_eV": 0.0, "absorption_of_a_small_sphere_in_water_um2_per_um3": {"400 to 700 nm": 17, "700 to 1350 nm": 6.1}, "mean_interband_ε2_from_800_to_2500_nm": 35}, "ground_state": {"method": "r²SCAN", "program": "dft", "energy_above_hull_meV_per_atom": 76, "magnetic_order": "ferromagnetic"}, "notes_on_the_results": {"notes": ["The free electrons' plasma energy is 4.24 eV (4.4 across c and 3.9 along c). The plasmon is given for light polarised across c, where the crystal conducts best. That polarisation's ε₁ first rises through zero at 1.94 eV, but with an ε₂ of 13 that is too damped to count as a plasmon. The lowest zero that is sharp, or has little loss, is the plasmon at 12.54 eV.", "For light polarised across c, the ε₂ of the transitions between bands is already over 1 at 0.3 eV, the lowest energy that is looked at, so no onset is given. A clear window, in which it stays under 1 just above the plasmon, is looked for only where the plasmon lies under 5 eV.", "At 633 nm, by axis, ε is 0.38 + 14i across c and −3.1 + 21i along c. Depending on the polarisation, it reflects 47% across c and 57% along c, a contrast of 11 points by the unrounded values.", "The absorption of a small sphere of it in water has no strong, clear peak between 0.5 and 5 eV, but rises to 107 μm² per μm³ by 5 eV. The sphere's plasmon needs ε₁ near −3.5 and a small ε₂.", "From 1.95 eV to 2.15 eV, ε₁ is negative for one polarisation and positive for another, and that is the widest of several such stretches. But to count as hyperbolic it has to be larger in size than ε₂ in both, and no such range is 0.05 eV wide. Within that stretch it comes nearest at 2.04 eV, where ε is 1.3 + 15i across c and −4.2 + 21i along c."]}, "run_times": {"this_property": ["r²SCAN single point with independent-particle optics (4 atoms, 2,700 k-points, 1,350-point k-mesh for the optics, 59 bands, k·p interpolation between the k-points, spin-polarised): 3.4 min on 4 vCPUs (Intel Xeon)."]}}